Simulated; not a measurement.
{"property": "XPS core-level shifts at a defect", "host": "zinc-blende ZnS", "formula": "ZnS", "space_group": "F-43m", "defect": "an interstitial H next to an interstitial H", "symbol": "H_i–H_i(0)", "charge": 0, "series": ["Core-level shifts of the host's atoms around an interstitial guest next to an interstitial H in zinc-blende ZnS"], "method": "Every value is calculated by DFT, and not measured, in the plane-wave PAW program VASP 6.6.1. The cell has 216 sites, on a lattice from r²SCAN in our DFT code, with one mean-value k-point, a cutoff of 320 eV, a finer grid for the density than usual and the PAW files H, S_GW and Zn. The start is the lowest state of this charge in an earlier search of many sites, shapes and spins, in r²SCAN and HSE06. Its relaxation is in the meta-GGA r²SCAN, as a closed shell. That state's bonds, charges and core levels are used to choose at most three atoms, within 5.5 Å of the defect. On that structure, r²SCAN, the screened hybrid HSE06 and the GGA PBEsol give each one's binding energy as the difference of two total energies (ΔSCF), without and with a whole core hole. Its electron leaves the cell, the valence electrons relax, and the atoms and the other core electrons are held. The hole has no spin, and there is no spin–orbit coupling. Such an energy holds a constant of the PAW file, so only its shift is given, from a reference in the same supercell. Our own code aligns each cell with the perfect one by its far atoms' core levels, and takes out the potential of a charged defect's images, as Kumagai and Oba's point charges (Phys. Rev. B 89, 195205) in the crystal's calculated static permittivity. Bader charges are from critic2, with the smooth valence density summed in the whole density's basins, so they can differ from all-electron ones. The warm-ups start from neutral atoms' density, which in a charged cell draws a harmless warning from VASP's mixer (BRMIX).", "definitions": "A positive shift is to a higher binding energy. It's that between two peaks of one sample, with one Fermi level, in the limit of few defects. A defect that moves the Fermi level also moves all the peaks together, which isn't counted. A charged defect's own potential is counted, with no screening by free carriers or by a nearby defect of the other sign. The initial-state part is from the Kohn–Sham core level in the ground state, and the screening part is the rest, which is negative where the electrons screen the hole better than at the reference. The final state is the one that an SCF with a closed shell reached, and there are no satellites, widths or intensities. Few atoms lie beside a dilute defect, so a shift doesn't show that its peak could be seen. A small v is a vacancy.", "lab_check": "This method missed its lab check, whose mark was a mean miss of 25%. On 36 shifts of a host's atom with one or two known bonds changed, r²SCAN's mean miss was 0.63 eV, or 56% of the measured shifts' mean size (59% in HSE06 and 52% in PBEsol). Of the 34 that were measured at 0.3 eV or more, it gave 33 the right sign and 1 almost no shift, but it gave the smaller shift of Si–H in silicon the wrong sign. All are lines of O, C, Si, Ge or As, so no metal's line was checked, and none was measured at a lone defect in a bulk crystal. They are of the same bond at a surface, at an interface or in a film, where its strain, screening and charge differ. Our shift was too large in 13 of the 14 where our defect was charged (mostly O–H), and too small in 15 of the 22 where it was neutral. On 6 shifts between two forms of a guest, mostly in heavily doped or implanted samples, r²SCAN's mean miss was 2.55 eV (89%), with every sign right. Most of that miss is from two shifts in SiO₂ between forms of opposite charge, which it made about 2.5 times too large.", "known_error": "In our tests in r²SCAN, a cell about twice as large moved 35 shifts at 16 charged defects by a mean 0.02 eV (1.5% of their mean size) and at most 0.08, and 12 shifts at 6 neutral ones by a mean 0.04 eV (6%) and at most 0.15, at a deep defect in silicon. A cutoff of 600 eV with harder PAW files for the light elements moved 20 shifts by a mean 0.01 eV (0.7%). Like atoms' core levels in the perfect cells differ by up to 0.04 eV, and mostly by under 0.01, so a shift of under 0.1 eV means little. Searching 61 defects again, with three times the random moves, found a lower state at 7 of their 183 stable charges (4%).", "notes": ["H has no core level.", "In our tests on a few gas molecules, the frozen core of this PAW file for S made S 2p shifts about 6% larger than all-electron ΔSCF's in PySCF."], "lines": [{"line": "S 2p", "atom": "S11", "which": "of the S at and around the defect, the one with the largest initial-state shift, which is on or near a site of its own, 2.8 Å from the nearest part of the defect", "neighbours_in_r²SCAN": "4 Zn at 2.32 to 2.37 Å", "Bader_charge_in_r²SCAN_e": -0.93, "against": "the line of S in the perfect crystal", "shift_eV": {"r²SCAN": -0.1, "HSE06": -0.09, "PBEsol": -0.09}, "agreement_between_methods": "The three methods agree that it's within 0.1 eV of zero. They span 0.01 eV.", "parts_in_r²SCAN_eV": {"initial_state": -0.08, "screening": -0.02}, "alignment_and_images_included_in_r²SCAN_eV": 0.01, "reference_sites_in_r²SCAN": [{"neighbours": "4 Zn at 2.33 Å", "Bader_charge_e": -0.94}]}, {"line": "Zn 2p", "atom": "Zn18", "which": "of the Zn at and around the defect, the one with the largest initial-state shift, which is on or near a site of its own, 4.4 Å from the nearest part of the defect", "neighbours_in_r²SCAN": "4 S at 2.32 to 2.34 Å", "Bader_charge_in_r²SCAN_e": 0.94, "against": "the line of Zn in the perfect crystal", "shift_eV": {"r²SCAN": -0.03, "HSE06": -0.03, "PBEsol": -0.03}, "agreement_between_methods": "The three methods agree that it's within 0.1 eV of zero. They span 0.00 eV.", "parts_in_r²SCAN_eV": {"initial_state": -0.02, "screening": -0.01}, "alignment_and_images_included_in_r²SCAN_eV": 0.01, "reference_sites_in_r²SCAN": [{"neighbours": "4 S at 2.33 Å", "Bader_charge_e": 0.94}]}], "structure_in_r²SCAN": {"shape": "One H lies between the sites, with 1 H at 0.74 Å, 4 Zn at 2.20 to 2.62 Å and 1 S at 2.35 Å. One H lies between the sites, with 1 H at 0.74 Å, 3 Zn at 2.20 to 2.61 Å and 1 S at 2.35 Å. Those two atoms are 0.74 Å apart.", "largest_force_eV_per_Å": 0.02, "triplet_above_the_closed_shell_at_this_structure_and_k_point_eV": 3.18, "nearest_and_most_shifted_atoms": {"columns": "atom, x, y and z (Å from the defect's middle), Bader charge (e), and initial-state shift (eV; S 2p and Zn 2p) from its own site in the perfect crystal, or for one of the defect's own atoms from its reference", "rows": ["H1 0.009 -0.370 -0.003 -0.04 –", "H2 -0.009 0.371 0.003 -0.04 –", "Zn3 1.389 -1.363 -1.392 +0.95 -0.02", "Zn4 -1.387 1.363 -1.391 +0.95 -0.02", "Zn5 1.388 1.362 1.384 +0.95 -0.02", "Zn6 -1.387 -1.362 1.384 +0.95 -0.02", "S7 0.001 -2.721 -0.004 -0.94 -0.03", "S8 0.001 2.721 -0.003 -0.94 -0.03", "S9 -2.738 0.000 -0.003 -0.93 -0.08", "S10 2.739 0.000 -0.004 -0.93 -0.08", "S11 0.001 0.000 2.736 -0.93 -0.08", "S12 0.001 0.000 -2.741 -0.93 -0.08", "Zn13 -1.352 4.047 1.350 +0.94 -0.01", "Zn14 1.353 -4.047 1.350 +0.94 -0.01", "Zn15 -1.353 -4.048 -1.355 +0.94 -0.01", "Zn16 1.354 4.047 -1.356 +0.94 -0.01", "Zn17 -4.060 1.351 1.348 +0.94 -0.02", "Zn18 -1.351 1.351 4.058 +0.94 -0.02"]}, "primitive_cell_Å": ["2.6951 -2.6951 0.0000", "-2.6951 0.0000 -2.6951", "2.6951 2.6951 0.0000"], "supercell_matrix": [[-3, 0, 3], [-3, 0, -3], [-3, -6, -3]], "nearest_image_Å": 16.2}, "run_times": ["r²SCAN relaxation in VASP, with core levels and a triplet's single point (218 atoms): 2,077 s on 16 vCPUs (AMD EPYC).", "r²SCAN relaxation of the perfect cell in VASP, with core levels (216 atoms): 794 s on 16 vCPUs (Intel Xeon).", "r²SCAN single points without a core hole and with each, in VASP, from a semilocal warm-up, 3 runs (216 to 218 atoms): 1,336 to 1,788 s each on 16 vCPUs (AMD EPYC).", "HSE06 single point without a core hole, in VASP, from a semilocal warm-up, 2 runs (216 to 218 atoms): 3,442 to 4,760 s each on 16 vCPUs (AMD EPYC).", "HSE06 single point with a core hole, in VASP, from a semilocal warm-up, 4 runs (216 to 218 atoms): 3,705 to 5,436 s each on 16 vCPUs (AMD EPYC, Intel Xeon).", "PBEsol single points without a core hole and with each, in VASP, from a semilocal warm-up, 3 runs (216 to 218 atoms): 881 to 1,288 s each on 16 vCPUs (AMD EPYC, Intel Xeon).", "PBEsol single point without a core hole, in VASP, from a semilocal warm-up (216 atoms): 475 s on 16 vCPUs (AMD EPYC).", "r²SCAN single point in VASP, and its Bader charges in critic2, 2 runs (216 to 218 atoms): 1,073 to 1,267 s each on 16 vCPUs (Intel Xeon)."]}